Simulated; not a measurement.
{"formula": "SbS24I3", "space_group": "R3m", "property": "spin–orbit splittings at the band edges", "method": {"name": "r²SCAN with spin–orbit coupling", "program": "dft", "known_error": "In our tests on 11 semiconductors with no atom heavier than tellurium, r²SCAN's split-off energies were typically 5% under the measured ones (in Carrier and Wei, arXiv:cond-mat/0403409), while its gaps are usually too narrow, and its spin splittings have had only one test against measurement (Sakano et al., arXiv:1205.3005)."}, "notes": ["The bands, and so the gap, were made self-consistent with spin–orbit coupling, with no atom moved.", "Coordinates of k are in the reciprocal axes of the conventional cell.", "The remaining notes are on the crystal's structure and ground state.", "In a crystal of molecules, the gap in r²SCAN+rVV10 was typically 35 to 45% narrower than by G₀W₀ in our tests."], "structure": {"cell": {"a": 24.837, "c": 4.33}, "sites": [["Sb", "3a", 0, 0, 0.0201], ["S", "9b", 0.0914, 0.9086, 0.0435], ["S", "9b", 0.2005, 0.7995, 0.0712], ["S", "18c", 0.039, 0.2131, 0.2747], ["S", "18c", 0.0407, 0.4247, 0.7301], ["S", "18c", 0.1175, 0.3681, 0.3007], ["I", "9b", 0.2777, 0.7223, 0.3591]], "relaxed_in": "r²SCAN+rVV10", "starting_structure": "a measured one from the Crystallography Open Database"}, "values": {"r²SCAN_gap_without_the_coupling_eV": 2.49, "r²SCAN_gap_with_the_coupling_eV": 2.46, "valence_top_at": "zone-boundary point k = (0.5, 0, 0.5)", "conduction_bottom_at": "near k = (0, 0.99, 0.43)", "valence_spin_splitting_meV": 0, "valence_spin_splitting_coefficient_α_eV_Å": "under 0.05", "conduction_spin_splitting_meV": 0}, "measured": ["Measured: band gap 2.52 eV."], "ground_state": {"method": "r²SCAN+rVV10", "program": "dft", "energy_above_hull_meV_per_atom": 3, "magnetic_order": "none"}, "notes_on_the_results": {"notes": ["Without the coupling, the valence edge at the zone-boundary point k = (0.5, 0, 0.5) has three levels within 38 meV. With it, the second pair of levels there lies 18 meV lower than the first, and the third 41 meV lower. The closest fit to one threefold level has a split-off energy of 13 meV. That doesn't count as a value, since unrelated levels can fit so small an energy by chance.", "Without the coupling, the conduction edge isn't a threefold level that lies clear of the other bands, so it gets no split-off energy.", "Spins at the valence edge: the band's two branches lie within 1 meV of each other. Near the zone-boundary point k = (0.5, 0, 0.5) they have no splitting that is linear in k, or one with a coefficient under 0.05 eV Å. The fit gives about 0.013, which is too small to be resolved here.", "Spins at the conduction edge: the band's two branches lie within 1 meV of each other. The edge lies 0.101 Å⁻¹ from the zone-boundary point k = (0, 1, 0.5), where time reversal makes them meet, and 1.6 meV lower than the band there. That is more than the splitting, so the edge has been moved by something else, and no linear coefficient describes it."]}, "run_times": {"this_property": ["r²SCAN single point (28 atoms, 28 k-points): 43 s on 4 vCPUs (Intel Xeon).", "r²SCAN single point (28 atoms, 64 k-points): 21 s on 16 vCPUs (Intel Xeon).", "r²SCAN single point with band energies, 3 runs (28 atoms, 28 k-points): from 27 s (bands at 32 k-points) to 50 s (bands at 37 k-points) on 16 vCPUs, summing to 1.8 min.", "r²SCAN+SOC single point with band energies (28 atoms, 28 k-points, with a search for the band edges over many further k-points): 3.8 min on 16 vCPUs (Intel Xeon).", "Together these used 96 vCPU-minutes."]}}